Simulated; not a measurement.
{"formula": "Ag2CrO2(PO4)", "space_group": "C2/m", "property": "electric field gradients and quadrupole couplings", "method": {"name": "r²SCAN+U (U = 1 eV on Cr)", "program": "dft", "known_error": "In our tests on 74 crystals, none a known magnet or with a U, 83 quadrupole couplings lay typically 10% from the measured ones, but small ones can be far off, and in four salts with nearly degenerate d orbitals Fe's Mössbauer splittings were mostly 1.6 to 3 times too large."}, "notes": ["The gradients are for atoms at rest. Vzz is the tensor's principal value of largest size. A coupling is the size of eQVzz/h, for the isotope's tabulated quadrupole moment Q (Stone, IAEA, INDC(NDS)-0833, 2021). A site's number counts its element's sites in the structure's order.", "The gradients are those of the magnetic state, whose order, uneven filling of the orbitals or slight distortion can give a site a gradient or an asymmetry that the structure's symmetry forbids. Where it makes a site's atoms differ, the largest is given. An NQR line leaves out the hyperfine field of that order, which would split it.", "The remaining notes are on the crystal's structure and ground state.", "r²SCAN+U can choose the wrong magnetic order, or give one to a crystal that really has none."], "caution": "Some of these results are doubtful; see the notes after them.", "structure": {"cell": {"a": 12.204, "b": 6.321, "c": 6.329, "beta": 91.32}, "sites": [["Ag", "8j", 0.1041, 0.2545, 0.1261], ["Cr", "4i", 0.1185, 0, 0.5791], ["P", "4i", 0.3458, 0, 0.3435], ["O", "4i", 0.0094, 0, 0.3038], ["O", "4i", 0.2123, 0, 0.7586], ["O", "4i", 0.2184, 0, 0.3237], ["O", "4i", 0.3937, 0, 0.1218], ["O", "8j", 0.116, 0.3044, 0.532]], "relaxed_in": "r²SCAN+U (U = 1 eV on Cr)", "starting_structure": "a calculated one from the Open Quantum Materials Database"}, "values": {"sites": {"Ag": {"Vzz_1e21_V_per_m2": -10.9, "asymmetry": 0.5}, "Cr": {"Vzz_1e21_V_per_m2": -4.07, "asymmetry": 0.76, "isotope": "53Cr", "quadrupole_coupling_size_MHz": 14.8, "highest_NQR_line_MHz": 8.07}, "P": {"Vzz_1e21_V_per_m2": 1.06, "asymmetry": 0.49}, "O1": {"Vzz_1e21_V_per_m2": 5.09, "asymmetry": 0.46, "Vzz_axis": "at 15° to its shortest bond (to Cr)", "isotope": "17O", "quadrupole_coupling_size_MHz": 3.15, "highest_NQR_line_MHz": 0.909}, "O2": {"Vzz_1e21_V_per_m2": -2.03, "asymmetry": 0.96, "Vzz_axis": "at 36° to its shortest bond (to Cr)", "isotope": "17O", "quadrupole_coupling_size_MHz": 1.26, "highest_NQR_line_MHz": 0.335}, "O3": {"Vzz_1e21_V_per_m2": 8.27, "asymmetry": 0.64, "Vzz_axis": "towards a neighbouring P", "isotope": "17O", "quadrupole_coupling_size_MHz": 5.12, "highest_NQR_line_MHz": 1.44}, "O4": {"Vzz_1e21_V_per_m2": 8.98, "asymmetry": 0.53, "Vzz_axis": "towards a neighbouring P", "isotope": "17O", "quadrupole_coupling_size_MHz": 5.56, "highest_NQR_line_MHz": 1.59}, "O5": {"Vzz_1e21_V_per_m2": 10.1, "asymmetry": 0.59, "Vzz_axis": "at 14° to its shortest bond (to P)", "isotope": "17O", "quadrupole_coupling_size_MHz": 6.28, "highest_NQR_line_MHz": 1.78}}}, "ground_state": {"method": "r²SCAN+U", "program": "dft", "energy_above_hull_meV_per_atom": 61, "magnetic_order": "ferromagnetic", "kind_of_order_is_decided_in_this_method": false}, "notes_on_the_results": {"notes": ["By Löwdin's projections, O3's p orbital along the axis of Vzz holds 1.55 electrons, and the two across it 1.77 each on average; O4's p orbital along the axis of Vzz holds 1.57 electrons, and the two across it 1.79 each on average; O5's p orbital along the axis of Vzz holds 1.53 electrons, and the two across it 1.78 each on average. These counts move charge from anions to cations, so they compare only between sites with like neighbours, and to about 0.03 electron. In our tests such counts followed large changes of a gradient, but not always those of about 10%.", "Where the asymmetry is near 1, Vzz's sign and axis say little.", "The remaining notes are on the crystal's structure and ground state.", "The magnetic order is undecided, since the lowest states are too close to rank with confidence.", "The gap depends on the order: in r²SCAN+U and on the same k-points, another state, with opposed spins and no net moment, has a gap that is 0.25 eV wider.", "The electrons with a U may settle in several states, and this is the lowest that a search found in this cell.", "In our tests on oxides of tetravalent or pentavalent Cr, so narrow a gap in r²SCAN with a U was typically a quarter of HSE06's. So it may be several times too narrow, though the only one that we could set against measurement was too wide."]}, "run_times": {"this_property": ["r²SCAN+U single point with electric field gradients (20 atoms, 180 k-points, spin-polarised): 37 s on 16 vCPUs (AMD EPYC).", "r²SCAN+U single point (20 atoms, 180 k-points, spin-polarised): 49 s on 16 vCPUs (AMD EPYC).", "Together these used 23 vCPU-minutes."]}}